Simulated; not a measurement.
{"material": "amorphous SiO₂/largely crystalline HfO₂ with an oxide layer of 50% Al and 50% B", "family": "dipole layers between amorphous silica and largely crystalline hafnia", "design": {"dopant": "Al", "codopant": "B", "share": 50}, "added_cations_1e14_per_cm2": {"Al": 3.63, "B": 3.63}, "method": "Learned potentials made this structure. NEP89 quenched the two films, and PET-MAD relaxed them, and then, with every mass set to 25 u, melted the middle of the stack at 5000 K, held it at 3200 K for 4.5 ps, cooled it to 1400 K in 9 ps and then to 100 K, and relaxed it. r²SCAN at 500 eV (PAW, Γ point, dipole correction) then relaxed it for up to 12 steps, towards 0.12 eV/Å. Atoms tagged 0 stayed where the potentials put them, and those tagged 2 moved as one body. The undoped stacks' and crystalline oxides' values were calculated beforehand in the DFT code, with the same PAW files. A threshold shift is the vacuum step of a blank, which is the same stack with a layer of HfO₂, less this stack's.", "check_against_measurements": "This method missed its check: for six elements, differences between mean shifts were 0.32 V off, where 0.25 was allowed and predicting no change gives 0.44. That supports a large change's direction, and not its size. The other quantities are unchecked. Measured with Al alone, in other stacks: +40 mV for each 10¹⁴/cm² (Suarez-Segovia et al., IEEE Electron Device Letters), and +0.12 V for 0.56 nm of its oxide (Zheng et al., IEEE Transactions on Electron Devices, 2022). No measured shift was compared for B.", "limits": "There is no silicon channel, gate metal or fixed charge, and the layer was put at the interface by hand. The potentials have no explicit long-range electrostatics. PET-MAD's energies favour large dipoles more than r²SCAN's do, so it probably exaggerates differences between layers. The slab's free faces can set its gap. The melt's height is fixed by an assumed volume for each oxide, which the added thickness mostly repeats.", "note": "This is one small glass. Its step scatters from glass to glass by 0.6 to 1.2 V, depending on the layer, so only the mean of many is a prediction. A state's shares are as the DFT code divides it among the atoms, and another division would give other shares.", "zero_of_the_shifts": "The blank only adds HfO₂ to HfO₂, which should shift nothing, yet its vacuum step lies 0.26 ± 0.05 V from that of the stack with no layer, for an unknown cause. So the zero of these shifts is unsure by about that much, and those from the blank were mostly more negative than the measured ones.", "threshold_shift_of_all_cells_V": {"mean": 0.003, "standard_error": 0.094, "cells": 128, "mean_from_the_stack_with_no_layer": 0.268}, "r2SCAN": {"vacuum_step_hafnia_less_silica_eV": -3.701, "slab_gap_eV": 2.119, "highest_filled_state_shares": {"Si": 0.03, "O": 0.95, "Hf": 0.0, "Al": 0.01, "B": 0.0}, "lowest_empty_state_shares": {"Si": 0.0, "O": 0.38, "Hf": 0.61, "Al": 0.01, "B": 0.0}, "threshold_shift_V": 1.868, "largest_force_left_eV_per_angstrom": 0.071, "dopants": {"Al": {"effective_coordination_number": 4.17, "oxygen_bond_angstrom": 1.781, "share_of_its_oxygens_on_Si": 0.31, "share_of_its_oxygens_on_Hf": 0.69}, "B": {"effective_coordination_number": 2.92, "oxygen_bond_angstrom": 1.366, "share_of_its_oxygens_on_Si": 0.27, "share_of_its_oxygens_on_Hf": 0.55}}, "Si_O_Si_bridges": 41, "oxygens_on_one_Si": 14, "O_O_bonds": 0}, "structure_from_the_learned_potentials": {"cell_angstrom": [10.5, 10.5, 29.0], "elements": "Si O O O O Si O Si O O O O O O O O Si O O O O Si Si O Si Si Si Si O O O O O O O O O Si O O O Si Si O O O Si O Si Si Si Si O O Si O O O O O O O Si Si O O Si Si O Si O O Hf O O O Hf O O Hf O Hf Hf Hf O O O Hf Hf Hf O O O O O O O O O O O Hf O Hf Hf O O O Hf Hf O Hf O Hf O O O O O Hf Hf O O O O O Hf O O O O Hf Hf O Hf O O O O O O O Hf Hf Al O B B O O O Al O O O B O Al O Al O B O O", "tags": "11111001100110100000000001110111011111111100100110011011011010110000000121211111112121121212121212212222112111111121222221222111221221112222122211111111111111111111", "positions_angstrom": [[1.798, 9.208, 11.223], [7.405, 2.718, 13.428], [6.918, 3.022, 15.982], [2.539, 7.961, 10.542], [4.266, 0.094, 10.674], [8.188, 0.898, 7.011], [1.486, 5.811, 5.362], [4.267, 9.982, 12.182], [8.755, 7.245, 12.064], [5.612, 6.841, 7.359], [10.018, 4.666, 8.622], [8.639, 2.806, 11.057], [6.309, 4.014, 11.552], [2.063, 1.444, 7.982], [8.763, 9.334, 10.532], [3.98, 1.221, 6.034], [5.26, 0.381, 6.604], [0.76, 6.857, 7.678], [5.217, 0.581, 8.205], [10.128, 4.132, 6.115], [8.543, 2.496, 7.338], [6.962, 6.324, 8.157], [1.515, 7.2, 6.272], [6.756, 0.891, 6.199], [4.861, 9.972, 9.313], [2.642, 6.389, 10.901], [10.115, 2.198, 11.236], [10.228, 3.761, 16.393], [9.312, 0.175, 6.037], [2.474, 6.479, 15.194], [8.743, 4.784, 12.656], [4.008, 5.673, 10.614], [3.102, 7.544, 6.485], [8.568, 1.014, 14.936], [5.655, 0.399, 16.193], [2.678, 9.757, 12.478], [6.26, 9.371, 9.868], [9.05, 6.218, 13.273], [1.663, 10.336, 10.095], [10.472, 1.628, 9.744], [6.548, 5.715, 9.557], [8.02, 2.548, 14.881], [1.259, 4.335, 6.076], [4.125, 8.691, 8.62], [1.474, 5.69, 9.998], [7.865, 5.227, 7.292], [2.407, 1.551, 6.352], [0.403, 8.756, 11.852], [9.306, 8.738, 11.912], [0.943, 5.465, 8.499], [9.067, 4.085, 7.371], [7.734, 9.155, 9.297], [9.337, 3.477, 15.095], [0.387, 9.993, 7.901], [9.633, 0.348, 13.861], [4.03, 3.302, 14.507], [1.448, 0.438, 5.656], [10.036, 1.167, 12.517], [2.367, 6.396, 12.525], [7.754, 7.709, 8.59], [0.731, 3.281, 11.754], [8.077, 10.421, 8.356], [7.717, 3.634, 12.113], [1.586, 5.951, 13.842], [0.643, 8.482, 5.719], [5.111, 9.277, 6.28], [0.287, 9.986, 6.278], [4.492, 8.036, 7.163], [2.027, 2.975, 5.618], [0.948, 0.635, 8.903], [1.867, 4.512, 7.579], [1.482, 4.338, 13.799], [8.384, 9.655, 22.099], [9.344, 3.593, 17.754], [4.504, 9.648, 23.585], [2.902, 0.898, 17.9], [9.789, 1.059, 19.393], [8.009, 6.112, 17.297], [0.152, 0.196, 17.702], [1.575, 6.442, 17.252], [5.929, 1.983, 19.25], [6.922, 7.047, 15.942], [0.55, 0.893, 23.196], [2.086, 2.81, 18.128], [7.269, 0.906, 21.816], [8.608, 6.298, 20.005], [1.028, 8.488, 16.453], [5.801, 0.901, 23.21], [1.809, 10.45, 16.166], [3.141, 6.139, 22.105], [7.892, 0.901, 18.377], [1.695, 9.641, 23.624], [4.13, 3.406, 17.569], [4.504, 6.142, 23.587], [5.752, 8.115, 17.436], [1.696, 6.138, 23.624], [5.362, 7.867, 14.535], [6.949, 6.154, 23.638], [1.699, 2.64, 23.623], [3.78, 6.296, 19.956], [4.554, 4.398, 21.622], [0.552, 7.891, 23.201], [4.55, 0.896, 21.624], [0.551, 4.391, 23.2], [5.15, 3.89, 15.97], [2.256, 4.859, 18.37], [4.507, 2.65, 23.579], [0.724, 2.28, 19.462], [6.662, 9.944, 17.453], [4.4, 8.06, 19.15], [2.299, 2.261, 13.202], [4.234, 0.809, 19.466], [3.419, 9.272, 15.6], [8.102, 4.848, 18.71], [9.797, 0.905, 21.612], [3.373, 2.678, 19.968], [9.801, 7.9, 21.617], [4.554, 7.89, 21.627], [9.754, 9.654, 23.57], [5.8, 4.401, 23.212], [8.387, 6.154, 22.105], [0.301, 5.267, 16.361], [7.272, 7.902, 21.819], [6.95, 2.652, 23.632], [6.946, 9.652, 23.629], [9.216, 9.338, 19.498], [4.323, 4.464, 19.409], [5.632, 9.832, 19.208], [2.023, 0.891, 21.808], [9.755, 6.149, 23.578], [8.226, 2.553, 19.905], [8.385, 2.655, 22.101], [3.14, 9.642, 22.106], [0.203, 7.341, 18.555], [9.898, 8.908, 17.404], [3.243, 9.535, 19.933], [9.798, 4.403, 21.616], [2.027, 7.89, 21.815], [7.271, 4.408, 21.821], [2.023, 4.39, 21.81], [0.981, 2.7, 16.499], [9.757, 2.651, 23.572], [5.802, 7.898, 23.214], [3.139, 2.642, 22.102], [3.964, 7.503, 15.724], [0.066, 6.498, 13.827], [7.243, 1.836, 19.187], [3.153, 2.3, 14.257], [3.126, 1.23, 15.156], [8.903, 9.518, 13.293], [8.117, 8.848, 16.514], [5.677, 5.542, 11.049], [8.083, 6.535, 14.523], [4.988, 8.535, 12.236], [0.445, 0.083, 14.784], [5.411, 7.571, 13.099], [5.197, 5.865, 16.035], [9.682, 7.663, 19.905], [6.161, 4.766, 18.895], [4.496, 0.049, 14.961], [4.911, 0.38, 13.337], [1.492, 3.32, 12.882], [5.837, 6.407, 12.64], [3.355, 7.437, 17.522]]}, "structure_after_r2SCAN": {"cell_angstrom": [10.5, 10.5, 29.0], "elements": "Si O O O O Si O Si O O O O O O O O Si O O O O Si Si O Si Si Si Si O O O O O O O O O Si O O O Si Si O O O Si O Si Si Si Si O O Si O O O O O O O Si Si O O Si Si O Si O O Hf O O O Hf O O Hf O Hf Hf Hf O O O Hf Hf Hf O O O O O O O O O O O Hf O Hf Hf O O O Hf Hf O Hf O Hf O O O O O Hf Hf O O O O O Hf O O O O Hf Hf O Hf O O O O O O O Hf Hf Al O B B O O O Al O O O B O Al O Al O B O O", "tags": "11111001100110100000000001110111011111111100100110011011011010110000000121211111112121121212121212212222112111111121222221222111221221112222122211111111111111111111", "positions_angstrom": [[1.721, 9.144, 11.209], [7.018, 2.49, 13.257], [6.634, 2.619, 15.836], [2.446, 7.918, 10.478], [4.24, 0.023, 10.698], [8.188, 0.898, 7.011], [1.486, 5.811, 5.362], [4.248, 9.774, 12.132], [8.762, 6.966, 11.781], [5.612, 6.841, 7.359], [10.018, 4.666, 8.622], [8.347, 2.48, 10.932], [6.014, 3.756, 11.297], [2.063, 1.444, 7.982], [8.802, 9.25, 10.461], [3.98, 1.221, 6.034], [5.26, 0.381, 6.604], [0.76, 6.857, 7.678], [5.217, 0.581, 8.205], [10.128, 4.132, 6.115], [8.543, 2.496, 7.338], [6.962, 6.324, 8.157], [1.515, 7.2, 6.272], [6.756, 0.891, 6.199], [4.861, 9.972, 9.313], [2.589, 6.35, 10.83], [9.85, 1.96, 11.142], [9.942, 3.319, 16.134], [9.312, 0.175, 6.037], [2.227, 6.078, 15.053], [8.412, 4.513, 12.44], [3.946, 5.68, 10.441], [3.102, 7.544, 6.485], [8.213, 0.672, 14.711], [5.24, -0.127, 16.311], [2.658, 9.59, 12.467], [6.269, 9.395, 9.885], [8.883, 5.921, 13.002], [1.593, 10.35, 10.161], [10.344, 1.545, 9.654], [6.578, 5.691, 9.555], [7.694, 2.207, 14.661], [1.259, 4.335, 6.076], [4.125, 8.691, 8.62], [1.388, 5.629, 10.027], [7.865, 5.227, 7.292], [2.407, 1.551, 6.352], [0.354, 8.63, 11.875], [9.258, 8.488, 11.775], [0.943, 5.465, 8.499], [9.067, 4.085, 7.371], [7.723, 9.154, 9.265], [9.033, 3.114, 14.836], [0.387, 9.993, 7.901], [9.336, 0.024, 13.692], [3.828, 2.768, 14.284], [1.448, 0.438, 5.656], [9.761, 0.89, 12.395], [2.334, 6.255, 12.457], [7.754, 7.709, 8.59], [0.412, 3.059, 11.724], [8.077, 10.421, 8.356], [7.394, 3.351, 11.912], [1.448, 5.638, 13.629], [0.643, 8.482, 5.719], [5.111, 9.277, 6.28], [0.287, 9.986, 6.278], [4.492, 8.036, 7.163], [2.027, 2.975, 5.618], [0.948, 0.635, 8.903], [1.867, 4.512, 7.579], [1.49, 4.034, 13.617], [8.033, 9.126, 21.794], [9.078, 3.052, 17.498], [4.153, 9.119, 23.28], [2.53, 0.421, 17.64], [9.464, 0.607, 19.096], [7.724, 5.517, 16.935], [-0.156, -0.298, 17.487], [1.306, 5.99, 17.029], [5.591, 1.522, 19.024], [6.699, 6.617, 15.654], [0.199, 0.364, 22.89], [1.743, 2.343, 17.863], [6.918, 0.377, 21.51], [8.234, 5.771, 19.691], [0.754, 8.009, 16.207], [5.45, 0.372, 22.904], [1.532, 9.981, 15.94], [2.79, 5.61, 21.799], [7.561, 0.461, 18.124], [1.344, 9.112, 23.318], [3.788, 2.912, 17.278], [4.153, 5.614, 23.281], [5.583, 7.517, 17.379], [1.345, 5.609, 23.318], [5.148, 7.586, 14.406], [6.598, 5.626, 23.332], [1.348, 2.111, 23.317], [3.451, 5.755, 19.709], [4.203, 3.87, 21.316], [0.201, 7.363, 22.895], [4.199, 0.367, 21.318], [0.2, 3.862, 22.894], [4.86, 3.467, 15.74], [1.963, 4.371, 18.134], [4.156, 2.122, 23.273], [0.398, 1.813, 19.225], [6.412, 9.378, 17.379], [4.15, 7.522, 18.958], [1.961, 1.846, 13.07], [3.92, 0.292, 19.14], [3.15, 8.798, 15.439], [7.771, 4.311, 18.384], [9.446, 0.376, 21.307], [3.045, 2.143, 19.679], [9.45, 7.371, 21.311], [4.203, 7.362, 21.322], [9.403, 9.126, 23.265], [5.45, 3.872, 22.906], [8.036, 5.626, 21.799], [0.021, 4.819, 16.17], [6.921, 7.374, 21.514], [6.599, 2.123, 23.326], [6.596, 9.123, 23.323], [8.777, 8.827, 19.21], [4.005, 3.935, 19.117], [5.363, 9.317, 19.108], [1.672, 0.362, 21.502], [9.404, 5.62, 23.272], [7.88, 2.114, 19.632], [8.034, 2.126, 21.795], [2.789, 9.113, 21.801], [-0.121, 6.882, 18.306], [9.619, 8.425, 17.115], [2.929, 9.022, 19.64], [9.448, 3.874, 21.31], [1.676, 7.361, 21.509], [6.92, 3.879, 21.515], [1.672, 3.862, 21.504], [0.693, 2.257, 16.204], [9.406, 2.122, 23.267], [5.452, 7.369, 22.908], [2.788, 2.114, 21.796], [3.721, 7.043, 15.529], [-0.095, 6.071, 13.579], [6.903, 1.379, 18.928], [2.883, 1.817, 14.063], [2.86, 0.741, 14.952], [8.672, 9.158, 13.146], [7.817, 8.369, 16.281], [5.57, 5.38, 10.9], [7.953, 6.32, 14.265], [4.902, 8.289, 12.089], [0.11, -0.289, 14.647], [5.27, 7.314, 12.96], [4.914, 5.454, 15.724], [9.27, 7.159, 19.594], [5.82, 4.283, 18.548], [4.265, -0.417, 14.899], [4.916, 0.024, 13.383], [1.278, 2.996, 12.758], [5.719, 6.143, 12.545], [3.113, 6.951, 17.329]]}, "run_times": ["melt and quench of 2 cells with the learned potential PET-MAD, 64 runs (164 atoms): 2,103 to 6,297 s each on 4 vCPUs (AMD EPYC, Intel Xeon).", "r²SCAN relaxation, 128 runs (164 atoms): 118 to 925 s each on 16 vCPUs (AMD EPYC, Intel Xeon).", "HSE06 single point, 4 runs (164 atoms): 369 to 558 s each on 16 vCPUs (AMD EPYC)."]}